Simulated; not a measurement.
{"material": "amorphous SiO₂/largely crystalline HfO₂ with an oxide layer of 50% Nb and 50% Tm", "family": "dipole layers between amorphous silica and largely crystalline hafnia", "design": {"dopant": "Tm", "codopant": "Nb", "share": 50}, "added_cations_1e14_per_cm2": {"Nb": 3.63, "Tm": 3.63}, "method": "Learned potentials made this structure. NEP89 quenched the two films, and PET-MAD relaxed them, and then, with every mass set to 25 u, melted the middle of the stack at 5000 K, held it at 3200 K for 4.5 ps, cooled it to 1400 K in 9 ps and then to 100 K, and relaxed it. r²SCAN in our DFT code at 500 eV (PAW, Γ point, dipole correction) then relaxed it for up to 12 steps, towards 0.12 eV/Å. Atoms tagged 0 stayed where the potentials put them, and those tagged 2 moved as one body. The undoped stacks' and crystalline oxides' values were calculated beforehand in our DFT code, with the same PAW files. A threshold shift is the vacuum step of a blank, which is the same stack with a layer of HfO₂, less this stack's. The learned potential is poor for open 4f shells, so it melted Lu in place of Tm, and only the DFT relaxation tells the two apart. There Tm is trivalent, with its 4f electrons held in the core, so their levels are left out of the gap.", "check_against_measurements": "This method missed its check: for six elements, differences between mean shifts were 0.32 V off, where 0.25 was allowed and predicting no change gives 0.44. That supports a large change's direction, and not its size. The other quantities are unchecked. No measured shift was compared for Nb. No measured shift was compared for Tm.", "limits": "There is no silicon channel, gate metal or fixed charge, and the layer was put at the interface by hand. The potentials have no explicit long-range electrostatics. PET-MAD's energies favour large dipoles more than r²SCAN's do, so it probably exaggerates differences between layers. The slab's free faces can set its gap. The melt's height is fixed by an assumed volume for each oxide, which the added thickness mostly repeats.", "note": "This is one small glass. Its step scatters from glass to glass by 0.6 to 1.2 V, depending on the layer, so only the mean of many is a prediction. A state's shares are as our DFT code divides it among the atoms, and another division would give other shares.", "caution": "Some of these results are doubtful; see the notes after them.", "zero_of_the_shifts": "The blank only adds HfO₂ to HfO₂, which should shift nothing, yet its vacuum step lies 0.26 ± 0.05 V from that of the stack with no layer, for an unknown cause. So the zero of these shifts is unsure by about that much, and those from the blank were mostly more negative than the measured ones. This layer's mean shift is negative from the blank and positive from the stack with no layer, so the calculation doesn't show which way it moves a threshold.", "threshold_shift_of_all_cells_V": {"mean": -0.153, "standard_error": 0.073, "cells": 128, "mean_from_the_stack_with_no_layer": 0.112}, "r2SCAN": {"vacuum_step_hafnia_less_silica_eV": -1.256, "slab_gap_eV": 4.005, "highest_filled_state_shares": {"O": 0.96, "Si": 0.04, "Hf": 0.0, "Nb": 0.0, "Tm": 0.0}, "lowest_empty_state_shares": {"O": 0.33, "Si": 0.01, "Hf": 0.04, "Nb": 0.6, "Tm": 0.01}, "threshold_shift_V": -0.337, "largest_force_left_eV_per_angstrom": 0.077, "dopants": {"Nb": {"effective_coordination_number": 4.2, "oxygen_bond_angstrom": 1.895, "share_of_its_oxygens_on_Si": 0.28, "share_of_its_oxygens_on_Hf": 0.44}, "Tm": {"effective_coordination_number": 5.39, "oxygen_bond_angstrom": 2.215, "share_of_its_oxygens_on_Si": 0.29, "share_of_its_oxygens_on_Hf": 0.57}}, "Si_O_Si_bridges": 44, "oxygens_on_one_Si": 9, "O_O_bonds": 0}, "structure_from_the_learned_potentials": {"cell_angstrom": [10.5, 10.5, 30.0], "elements": "O O O Si O O Si O O Si Si Si O O Si Si O Si O Si O Si Si Si O O Si O Si O O O Si Si O O Si O O Si O O Si O O O O O O O O O O Si O Si Si O O Si O O O O O O O O Si O O O O O O O Hf Hf Hf Hf Hf Hf O Hf O Hf O O O O Hf O Hf O O O Hf O O Hf O O O O O O Hf Hf O O O O Hf Hf O O O O O O O O O O Hf O O O O O Hf Hf Hf Hf O Hf O Hf O O O O O Hf Nb O Tm O Tm O O O Tm O O Nb O O O O O Nb Nb O O O O Tm", "tags": "100100001000001110111101111100100010100001000010111100110001100001110101211222212111111212221122221122111111212121212111212221212211222212121221111111111111111111111111", "positions_angstrom": [[3.008, 0.148, 13.238], [1.394, 6.51, 7.708], [8.62, 4.161, 5.451], [0.329, 7.666, 11.359], [8.257, 10.079, 8.991], [5.277, 7.773, 5.923], [3.845, 8.242, 6.491], [9.301, 0.424, 6.889], [5.122, 8.513, 10.297], [4.896, 7.31, 9.201], [1.675, 0.043, 9.077], [8.517, 4.153, 8.579], [9.757, 8.275, 7.622], [2.667, 0.768, 8.04], [8.672, 9.772, 10.528], [6.942, 1.51, 11.081], [4.596, 2.797, 12.904], [6.628, 7.547, 6.777], [4.21, 6.171, 10.1], [2.024, 0.694, 12.115], [4.132, 2.481, 10.292], [4.589, 7.834, 13.805], [4.367, 3.67, 6.494], [5.979, 9.209, 11.457], [10.109, 9.194, 10.822], [9.719, 6.615, 12.03], [6.009, 2.612, 13.67], [0.534, 8.406, 12.883], [2.022, 5.938, 6.326], [6.277, 7.185, 8.344], [7.545, 8.846, 11.23], [3.202, 4.806, 6.359], [3.911, 0.792, 7.029], [8.727, 9.536, 7.54], [6.596, 2.343, 9.76], [3.847, 7.892, 8.095], [10.437, 9.64, 13.689], [3.892, 2.138, 6.071], [4.679, 3.568, 8.083], [0.535, 7.675, 8.429], [0.061, 2.708, 6.62], [7.104, 2.528, 12.368], [7.195, 4.681, 6.121], [7.486, 8.92, 6.709], [1.434, 8.998, 8.673], [0.747, 5.16, 5.609], [8.98, 2.106, 15.14], [3.81, 9.864, 6.248], [0.036, 7.052, 9.806], [8.447, 0.828, 11.153], [5.539, 8.815, 12.944], [2.157, 2.296, 11.969], [7.202, 4.192, 7.659], [10.064, 4.243, 6.271], [5.456, 7.055, 14.994], [3.253, 6.201, 11.459], [5.148, 2.332, 9.012], [7.341, 6.294, 6.06], [0.371, 0.977, 8.875], [3.536, 3.082, 11.687], [2.158, 0.059, 10.629], [2.702, 7.331, 5.736], [9.688, 4.899, 7.722], [8.979, 2.593, 8.696], [5.714, 4.137, 5.643], [1.919, 7.072, 11.336], [3.063, 4.612, 11.67], [8.242, 4.786, 10.038], [9.943, 1.676, 7.744], [4.042, 6.725, 12.779], [5.21, 1.019, 8.025], [5.865, 0.34, 11.311], [9.994, 0.807, 24.549], [2.888, 6.631, 17.196], [8.346, 9.37, 18.819], [1.245, 3.2, 22.533], [2.998, 4.617, 23.014], [1.245, 1.955, 24.121], [8.251, 7.199, 24.124], [10.49, 2.258, 16.574], [6.497, 4.618, 23.014], [8.425, 3.128, 20.493], [4.918, 9.346, 18.74], [8.362, 8.038, 20.373], [10.182, 7.096, 20.157], [2.43, 10.425, 15.187], [4.685, 4.308, 18.861], [8.256, 8.449, 22.541], [5.12, 1.396, 19.568], [1.247, 5.728, 22.734], [9.998, 9.863, 23.027], [1.249, 8.449, 22.541], [1.172, 3.171, 20.351], [4.974, 6.858, 18.741], [10.001, 8.496, 24.503], [2.996, 8.498, 24.497], [8.246, 1.952, 24.119], [2.995, 3.25, 24.489], [2.777, 1.972, 20.246], [6.534, 5.485, 19.013], [9.996, 3.248, 24.494], [4.746, 0.479, 22.73], [8.173, 6.793, 18.536], [6.612, 6.924, 20.605], [6.502, 9.542, 20.834], [2.872, 7.167, 20.187], [4.852, 8.154, 20.4], [3.145, 5.695, 18.838], [4.748, 5.732, 22.726], [9.913, 9.577, 20.919], [6.494, 3.249, 24.485], [2.968, 4.412, 20.9], [2.995, 9.866, 23.023], [6.539, 0.157, 19.005], [3.001, 6.055, 24.542], [6.488, 4.069, 20.781], [8.249, 0.476, 22.735], [9.989, 4.398, 20.888], [8.354, 6.56, 15.476], [1.121, 9.76, 19.008], [2.996, 0.809, 24.545], [6.416, 5.361, 16.933], [1.244, 0.477, 22.736], [4.744, 3.205, 22.53], [6.496, 9.866, 23.022], [7.999, 1.411, 19.57], [6.498, 6.055, 24.541], [0.65, 2.021, 18.51], [8.252, 3.2, 22.533], [8.249, 5.728, 22.73], [9.908, 0.447, 19.25], [4.523, 3.083, 20.443], [4.745, 1.955, 24.115], [4.75, 7.202, 24.12], [9.997, 6.053, 24.546], [9.998, 4.615, 23.018], [10.124, 1.851, 20.75], [1.248, 7.2, 24.125], [9.38, 0.592, 17.141], [6.499, 8.497, 24.494], [3.113, 9.573, 20.865], [4.748, 8.454, 22.538], [6.494, 0.809, 24.543], [1.221, 8.375, 20.455], [9.997, 5.449, 18.367], [0.029, 6.866, 17.408], [3.124, 0.256, 19.021], [7.372, 9.311, 16.017], [8.863, 8.093, 16.929], [1.261, 4.784, 18.968], [7.244, 5.623, 13.036], [3.246, 10.07, 16.949], [4.264, 8.096, 16.859], [8.935, 10.198, 13.892], [0.659, 9.562, 15.145], [6.813, 5.668, 15.168], [0.51, 0.522, 12.798], [10.094, 4.205, 16.983], [3.594, 8.613, 14.8], [6.368, 1.211, 14.415], [9.598, 3.819, 12.557], [7.671, 0.597, 15.77], [8.608, 5.192, 11.896], [6.362, 3.81, 14.654], [8.284, 4.329, 18.89], [6.626, 1.088, 17.179], [1.594, 1.713, 15.619], [9.271, 1.815, 13.086]]}, "structure_after_r2SCAN": {"cell_angstrom": [10.5, 10.5, 30.0], "elements": "O O O Si O O Si O O Si Si Si O O Si Si O Si O Si O Si Si Si O O Si O Si O O O Si Si O O Si O O Si O O Si O O O O O O O O O O Si O Si Si O O Si O O O O O O O O Si O O O O O O O Hf Hf Hf Hf Hf Hf O Hf O Hf O O O O Hf O Hf O O O Hf O O Hf O O O O O O Hf Hf O O O O Hf Hf O O O O O O O O O O Hf O O O O O Hf Hf Hf Hf O Hf O Hf O O O O O Hf Nb O Tm O Tm O O O Tm O O Nb O O O O O Nb Nb O O O O Tm", "tags": "100100001000001110111101111100100010100001000010111100110001100001110101211222212111111212221122221122111111212121212111212221212211222212121221111111111111111111111111", "positions_angstrom": [[3.109, -0.048, 13.209], [1.394, 6.51, 7.708], [8.62, 4.161, 5.451], [0.375, 7.587, 11.323], [8.257, 10.079, 8.991], [5.277, 7.773, 5.923], [3.845, 8.242, 6.491], [9.301, 0.424, 6.889], [5.093, 8.493, 10.308], [4.896, 7.31, 9.201], [1.675, 0.043, 9.077], [8.517, 4.153, 8.579], [9.757, 8.275, 7.622], [2.667, 0.768, 8.04], [8.689, 9.71, 10.512], [6.986, 1.468, 11.042], [4.69, 2.742, 12.905], [6.628, 7.547, 6.777], [4.244, 6.1, 10.023], [2.112, 0.58, 12.145], [4.142, 2.412, 10.295], [4.677, 7.671, 13.705], [4.367, 3.67, 6.494], [5.999, 9.174, 11.439], [10.124, 9.139, 10.82], [9.753, 6.567, 12.019], [6.116, 2.508, 13.645], [0.65, 8.319, 12.822], [2.022, 5.938, 6.326], [6.277, 7.185, 8.344], [7.551, 8.78, 11.181], [3.202, 4.806, 6.359], [3.911, 0.792, 7.029], [8.727, 9.536, 7.54], [6.605, 2.336, 9.75], [3.847, 7.892, 8.095], [10.475, 9.503, 13.644], [3.892, 2.138, 6.071], [4.679, 3.568, 8.083], [0.535, 7.675, 8.429], [0.061, 2.708, 6.62], [7.185, 2.471, 12.33], [7.195, 4.681, 6.121], [7.486, 8.92, 6.709], [1.434, 8.998, 8.673], [0.747, 5.16, 5.609], [9.107, 1.932, 15.067], [3.81, 9.864, 6.248], [0.032, 7.009, 9.78], [8.484, 0.77, 11.122], [5.584, 8.751, 12.924], [2.247, 2.186, 12.068], [7.202, 4.192, 7.659], [10.064, 4.243, 6.271], [5.606, 6.925, 14.86], [3.29, 6.092, 11.376], [5.148, 2.332, 9.012], [7.341, 6.294, 6.06], [0.371, 0.977, 8.875], [3.593, 2.999, 11.713], [2.171, 0.032, 10.623], [2.702, 7.331, 5.736], [9.688, 4.899, 7.722], [8.979, 2.593, 8.696], [5.714, 4.137, 5.643], [1.957, 6.961, 11.256], [3.086, 4.512, 11.621], [8.245, 4.786, 10.03], [9.943, 1.676, 7.744], [4.151, 6.596, 12.65], [5.21, 1.019, 8.025], [5.907, 0.303, 11.29], [10.259, 0.483, 24.405], [3.145, 6.334, 17.076], [8.627, 9.105, 18.684], [1.51, 2.876, 22.39], [3.262, 4.294, 22.871], [1.51, 1.631, 23.977], [8.516, 6.876, 23.98], [10.66, 2.035, 16.467], [6.762, 4.295, 22.87], [8.674, 2.856, 20.349], [5.177, 9.072, 18.581], [8.629, 7.754, 20.224], [10.454, 6.812, 20.002], [2.485, 10.091, 15.128], [4.964, 4.022, 18.716], [8.521, 8.125, 22.398], [5.4, 1.074, 19.518], [1.512, 5.404, 22.59], [10.263, 9.54, 22.883], [1.513, 8.125, 22.397], [1.419, 2.911, 20.19], [5.199, 6.58, 18.661], [10.266, 8.172, 24.36], [3.261, 8.174, 24.353], [8.511, 1.629, 23.975], [3.259, 2.926, 24.346], [3.033, 1.737, 20.015], [6.798, 5.228, 18.882], [10.26, 2.925, 24.351], [5.01, 0.155, 22.587], [8.458, 6.548, 18.376], [6.89, 6.636, 20.462], [6.771, 9.236, 20.681], [3.104, 6.884, 20.056], [5.107, 7.879, 20.263], [3.403, 5.401, 18.716], [5.013, 5.408, 22.582], [10.17, 9.283, 20.784], [6.759, 2.925, 24.341], [3.233, 4.128, 20.756], [3.259, 9.542, 22.88], [6.808, -0.128, 18.856], [3.266, 5.731, 24.399], [6.752, 3.789, 20.65], [8.513, 0.152, 22.591], [10.241, 4.112, 20.755], [8.547, 6.406, 15.336], [1.37, 9.498, 18.875], [3.261, 0.485, 24.402], [6.587, 5.276, 16.824], [1.509, 0.153, 22.592], [5.008, 2.882, 22.387], [6.761, 9.543, 22.879], [8.244, 1.115, 19.484], [6.763, 5.732, 24.398], [0.844, 1.792, 18.37], [8.517, 2.876, 22.389], [8.514, 5.405, 22.587], [10.156, 0.186, 19.13], [4.796, 2.801, 20.291], [5.01, 1.631, 23.971], [5.014, 6.878, 23.977], [10.262, 5.73, 24.403], [10.263, 4.291, 22.875], [10.388, 1.573, 20.621], [1.513, 6.877, 23.982], [9.539, 0.377, 17.029], [6.764, 8.174, 24.351], [3.377, 9.284, 20.722], [5.012, 8.13, 22.395], [6.759, 0.485, 24.4], [1.476, 8.093, 20.312], [10.24, 5.241, 18.198], [0.3, 6.653, 17.249], [3.399, -0.022, 18.888], [7.516, 9.138, 15.995], [9.18, 7.959, 16.748], [1.498, 4.534, 18.828], [7.272, 5.511, 12.956], [3.425, 9.794, 16.818], [4.506, 7.817, 16.741], [8.975, 10.056, 13.798], [0.631, 9.303, 15.133], [6.979, 5.552, 15.058], [0.607, 0.399, 12.844], [10.333, 4.004, 16.809], [3.617, 8.323, 14.71], [6.47, 1.088, 14.351], [9.684, 3.741, 12.494], [7.804, 0.432, 15.68], [8.679, 5.117, 11.868], [6.526, 3.68, 14.637], [8.536, 4.06, 18.738], [6.805, 0.958, 17.105], [1.727, 1.419, 15.514], [9.368, 1.731, 13.007]]}, "notes_on_the_results": {"known_limit": "Where our DFT code holds a lanthanide's 4f shell in the core, it uses pslibrary's PAW files with an added f projector. That projector was set by agreement with VASP, so a repeat in VASP isn't wholly independent. "}, "run_times": ["melt and quench of 2 cells with the learned potential PET-MAD, 64 runs (168 atoms): 2,195 to 6,364 s each on 4 vCPUs (AMD EPYC, Intel Xeon).", "r²SCAN relaxation in our DFT code, 128 runs (168 atoms): 156 to 834 s each on 16 vCPUs (AMD EPYC, Intel Xeon).", "HSE06 single point in our DFT code, 4 runs (168 atoms): 662 to 961 s each on 16 vCPUs (AMD EPYC)."]}